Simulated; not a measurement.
{"formula": "YCuO2", "space_group": "R-3m", "property": "point defect", "of": {"defect": "Mg on Cu's site"}, "method": {"name": "HSE06 supercell at one k-point, with the atoms held where r²SCAN left them after a search in PBEsol, and corrected for its size", "program": "VASP 6.6.1, with our DFT code for the band gap and the permittivities, and pydefect 0.10.1 for the correction", "known_error": "Twenty donors' levels were 0.13 eV from measured ones on average, but the eight deeper than 0.1 eV were 0.3 off and the worst 1.2."}, "notes": ["Charges from +1 to −3 were calculated, in a supercell of 64 atoms whose images lie 9.9 Å apart. There, at one mean-value k-point, away from Γ, VASP relaxed 13 defect structures with PBEsol, and then, with r²SCAN, the best at each charge that the defect held. A relaxation stops, often at its first step in the second functional, once it is predicted to gain under 4 meV more in the first or 8 meV in the second, and that gain is counted. One that runs out of steps may have up to 50 meV left. The size correction (after Kumagai and Oba) uses a static permittivity of 7.7 to 11.7 by axis.", "This Mg has its usual valence at a charge of +1, so at −3 the last electrons may be trapped on the host's atoms beside it. Only the nearest neighbours are listed, so longer bonds may be left out.", "The remaining notes are on the crystal's structure and ground state.", "r²SCAN binds monovalent Cu in oxides too weakly against divalent Cu and the metal, by about 0.1 eV for each Cu atom in our test against measurement. So it makes Cu₂O unstable against CuO and Cu, though the real one is stable.", "r²SCAN puts Cu's and Ag's filled d levels too high, so such a compound's gap is typically 0.8 to 1.5 eV too narrow, and can close."], "caution": "Some of these results are doubtful; see the notes after them.", "values": {"host_band_gap_eV": 3.92, "stable_charges": [1, 0, -1, -3], "further_charges_may_be_stable": true, "transition_levels": [{"charges": "+1/0", "above_valence_band_eV": 2.59, "below_conduction_band_eV": 1.33}, {"charges": "0/-1", "above_valence_band_eV": 2.87, "below_conduction_band_eV": 1.05}, {"charges": "-1/-3", "above_valence_band_eV": 3.74, "below_conduction_band_eV": 0.17}]}, "structure": {"cell": {"a": 3.533, "c": 17}, "sites": [["Y", "3a", 0, 0, 0], ["Cu", "3b", 0, 0, 0.5], ["O", "6c", 0, 0, 0.3936]], "relaxed_in": "r²SCAN", "starting_structure": "a calculated one from the Materials Project"}, "ground_state": {"method": "r²SCAN", "program": "our DFT code", "energy_above_hull_meV_per_atom": 21, "magnetic_order": "none"}, "notes_on_the_results": {"notes": ["VASP then ran HSE06 on five of the defect's structures and on the perfect cell, with the atoms held. Those are the states that were stable in r²SCAN or might become so, and the hybrid hasn't tested any other charge. The valence-band top is the perfect cell's highest level, moved by r²SCAN's step from its k-point to the true top, and the gap of 3.9 eV is HSE06's by our DFT code.", "As the Fermi level rises through the gap, the defect's charge goes from +1 to 0, then −1, then −3. (+1/0) lies 2.59 eV above the valence-band top and 1.33 eV below the conduction-band bottom. (0/−1) lies 2.87 eV above the valence-band top and 1.05 eV below the conduction-band bottom. (−1/−3) lies 3.74 eV above the valence-band top and 0.17 eV below the conduction-band bottom. It takes more than one electron at once, but there the charge −2 lies 0.03 eV higher, so near that a negative U isn't shown.", "Counting from the valence-band top, the study from r²SCAN's energies, in the same gap, has (+1/0) at 2.56 eV; (0/−1) at 2.79 eV; (−1/−2) at 3.60 eV; (−2/−3) at 3.61 eV.", "At a charge of +1, it has 2 O at 1.84 Å, where Cu had 2 O at 1.81 Å. At a charge of 0, with one unpaired electron and 57% of the atoms' spin on two Cu and one Mg, it has 2 O at 1.90 Å, where Cu had 2 O at 1.81 Å, and lies 0.5 Å off the site. At a charge of −1, it has 2 O at 1.90 Å, where Cu had 2 O at 1.81 Å, and lies 0.4 Å off the site. At a charge of −3, it has 2 O at 1.93 Å, where Cu had 2 O at 1.81 Å, and lies 0.3 Å off the site, and 3 Cu atoms have moved 0.8 Å towards the defect's site.", "That near the conduction-band bottom, and at so high a charge, (−1/−3) may not lie in the gap at all, given the error of the correction for the cell's size.", "In the study in r²SCAN, the last electron at a charge of −3 is bound hardly more deeply, if at all, than one that traps itself in the perfect crystal, which gains perhaps 0.69 eV with its self-interaction avoided. So it may belong or pass to the host, and that charge may not be stable. HSE06 often makes so wide a gap too narrow, by a few tenths of an eV or, in the widest, by over 2 eV, so levels may lie further from one edge or both than is given, and one just inside the true gap may be missed.", "Another form of this crystal is 1 meV per atom lower, so this one may be unstable to a distortion that this supercell can't hold."]}, "run_times": {"this_property": ["Our DFT code, r²SCAN single point (4 atoms, 196 k-points): 4 s on 4 vCPUs (AMD EPYC).", "Our DFT code, HSE06 single point with band energies, 2 runs (4 atoms, 196 k-points): 15 s (bands at 1 k-point) and 17 s (bands at 3 k-points) on 16 vCPUs (AMD EPYC).", "Our DFT code, r²SCAN single point with band energies (4 atoms, 320 k-points, bands at 4 k-points): 4 s on 4 vCPUs (AMD EPYC).", "Our DFT code, r²SCAN DFPT Γ-point phonons, permittivity and Born charges with their ground state (4 atoms, 256 k-points, further k-points of its own for the field's response): 19 s on 4 vCPUs (AMD EPYC).", "pydefect, finite-size charge corrections, 18 runs: 2 to 4 s each on 4 vCPUs (AMD EPYC), summing to 54 s.", "Its runs, timed or not, include those on the perfect crystal, and the semilocal search for the defect's structures."]}}